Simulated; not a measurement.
{"formula": "Ba5Ir2O9", "space_group": "P321", "property": "electric field gradients and quadrupole couplings", "method": {"name": "r²SCAN", "program": "dft", "known_error": "These runs use's own PAW data, which differ from the ground state's."}, "notes": ["The gradients are for atoms at rest. Vzz is the tensor's principal value of largest size. A coupling is the size of eQVzz/h, for the isotope's tabulated quadrupole moment Q (Stone, IAEA, INDC(NDS)-0833, 2021). A site's number counts its element's sites in the structure's order.", "Spin–orbit coupling is left out, which can move the gradients at and beside Ir. In our tests it moved some heavy elements' by next to nothing, and Bi's in Bi₂Se₃ by over half."], "caution": "The crystal's structure or ground state is in some doubt; see the notes after the results.", "values": {"sites": {"Ba1": {"Vzz_1e21_V_per_m2": -39.2, "asymmetry": 0.0, "isotope": "137Ba", "quadrupole_coupling_size_MHz": 224, "highest_NQR_line_MHz": 112}, "Ba2": {"Vzz_1e21_V_per_m2": -42.2, "asymmetry": 0.0, "isotope": "137Ba", "quadrupole_coupling_size_MHz": 241, "highest_NQR_line_MHz": 120}, "Ba3": {"Vzz_1e21_V_per_m2": -16.1, "asymmetry": 0.5, "isotope": "137Ba", "quadrupole_coupling_size_MHz": 91.7, "highest_NQR_line_MHz": 47.8}, "Ba4": {"Vzz_1e21_V_per_m2": 10.7, "asymmetry": 0.65, "isotope": "137Ba", "quadrupole_coupling_size_MHz": 61.0, "highest_NQR_line_MHz": 32.6}, "Ba5": {"Vzz_1e21_V_per_m2": -10.3, "asymmetry": 0.65, "isotope": "137Ba", "quadrupole_coupling_size_MHz": 58.8, "highest_NQR_line_MHz": 31.4}, "Ir1": {"Vzz_1e21_V_per_m2": 41.1, "asymmetry": 0.0, "Vzz_axis": "along c", "isotope": "191Ir", "quadrupole_coupling_size_MHz": 811, "highest_NQR_line_MHz": 405}, "Ir2": {"Vzz_1e21_V_per_m2": 38.4, "asymmetry": 0.0, "Vzz_axis": "along c", "isotope": "191Ir", "quadrupole_coupling_size_MHz": 758, "highest_NQR_line_MHz": 379}, "Ir3": {"Vzz_1e21_V_per_m2": 35.0, "asymmetry": 0.0, "Vzz_axis": "along c", "isotope": "191Ir", "quadrupole_coupling_size_MHz": 692, "highest_NQR_line_MHz": 346}, "O1": {"Vzz_1e21_V_per_m2": -11.1, "asymmetry": 0.04, "isotope": "17O", "quadrupole_coupling_size_MHz": 6.85, "highest_NQR_line_MHz": 2.05}, "O2": {"Vzz_1e21_V_per_m2": 9.85, "asymmetry": 0.28, "isotope": "17O", "quadrupole_coupling_size_MHz": 6.09, "highest_NQR_line_MHz": 1.8}, "O3": {"Vzz_1e21_V_per_m2": -10.6, "asymmetry": 0.21, "isotope": "17O", "quadrupole_coupling_size_MHz": 6.58, "highest_NQR_line_MHz": 1.96}, "O4": {"Vzz_1e21_V_per_m2": 10.8, "asymmetry": 0.22, "isotope": "17O", "quadrupole_coupling_size_MHz": 6.7, "highest_NQR_line_MHz": 1.99}, "O5": {"Vzz_1e21_V_per_m2": 10.3, "asymmetry": 0.23, "isotope": "17O", "quadrupole_coupling_size_MHz": 6.39, "highest_NQR_line_MHz": 1.9}}}, "structure": {"cell": {"a": 10.173, "c": 8.882}, "sites": [["Ba", "1a", 0, 0, 0], ["Ba", "2d", "1/3", "2/3", 0.2463], ["Ba", "3e", 0.6342, 0, 0], ["Ba", "3f", 0.6717, 0, 0.5], ["Ba", "6g", 0.0335, 0.3371, 0.7351], ["Ir", "2c", 0, 0, 0.3598], ["Ir", "2d", "1/3", "2/3", 0.6052], ["Ir", "2d", "1/3", "2/3", 0.8854], ["O", "3f", 0.1596, 0, 0.5], ["O", "6g", 0.0076, 0.8402, 0.2272], ["O", "6g", 0.1604, 0.6503, 0.7455], ["O", "6g", 0.1802, 0.4966, 0.0182], ["O", "6g", 0.1816, 0.5028, 0.4724]], "relaxed_in": "r²SCAN", "starting_structure": "a guess, made by putting other elements into another crystal's structure, and relaxing or resizing it with learned potentials"}, "ground_state": {"method": "r²SCAN", "program": "dft", "energy_above_hull_meV_per_atom": 0, "magnetic_order": "none"}, "notes_on_the_results": {"notes": ["By Löwdin's projections in the DFT code, Ir1's d orbitals hold 7.09 electrons, and dxy + dx²−y² − (dxz + dyz)/2 − dz² is +0.53, with z along the axis of Vzz; Ir2's d orbitals hold 7.08 electrons, and dxy + dx²−y² − (dxz + dyz)/2 − dz² is +0.54, with z along the axis of Vzz; Ir3's d orbitals hold 7.12 electrons, and dxy + dx²−y² − (dxz + dyz)/2 − dz² is +0.48, with z along the axis of Vzz. These counts move charge from anions to cations, so they compare only between sites with like neighbours, and to about 0.03 electron. A positive imbalance makes Vzz more positive, but uneven p orbitals, which aren't counted, often outweigh it.", "The gradient at Ir1, Ir2 and Ir3 is less sure than the known error says.", "The remaining notes are on the crystal's structure and ground state.", "The ground state's band edges weren't searched for again with spin–orbit coupling, so its gap with that may be too wide.", "In r²SCAN, a gap as narrow as this crystal's is often half the real one, or less."]}, "run_times": {"this_property": ["r²SCAN single point with electric field gradients (48 atoms, 80 k-points): 79 s on 4 vCPUs (Intel Xeon).", "r²SCAN single point (48 atoms, 80 k-points): 55 s on 16 vCPUs (AMD EPYC).", "Together these used 20 vCPU-minutes."]}}